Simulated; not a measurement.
{"property": "adsorption energy", "adsorbate": "EtI", "adsorbate_name": "iodoethane", "adsorbate_formula": "C2H5I", "surface": "TiN(111), with a full layer of NH in the places of the next N", "series": ["Adsorption of ethyl compounds, EtX, on TiN(111), with a full layer of NH in the places of the next N, changing the head group X", "Adsorption of EtI on TiN(111), changing how the surface is ended"], "definition": "The energy of the slab with one adsorbate, less those of the relaxed clean slab and the free adsorbate, so that a negative one means binding. It has no zero-point, thermal or spin–orbit term.", "method": "Plane-wave PAW DFT in our DFT code, with a dipole correction and Gaussian smearing of 0.2 eV, extrapolated to none. r²SCAN+rVV10 relaxed the slabs at a cutoff of 570 eV with a shifted 2×2 mesh, and their energies are single points with a shifted 3×3 mesh. rev-vdW-DF2 and vdW-DF2 each relaxed the lowest structure and its references again, with no search of its own (so a looser form may be lower in it) and with the slab scaled to its own lattice, at 510 eV (570 for vdW-DF2). VASP 6.6.1 repeated the main single points at 600 eV, from two starts of the spins and with a free moment. Its slabs had real-space projectors, and each of their starts began with a rough run in RPBE. The free adsorbate is in a box, at Γ with 0.01 eV of smearing. Our DFT code's cutoffs are the middle of a smooth edge, and its single points have its search for lower electronic states. The slab's runs have no spin.", "slab": "The slab was cut from the bulk crystal, with 7 atomic layers, of which 4 are Ti. The lowest 3 are held at the bulk's places. A held layer of O covers its back. Its cell has 48 Ti, 48 N, 12 H and 12 O, and one adsorbate on one side, which is 1.08 per nm².", "search": "The learned potential PET-MAD with D3 and another learned potential proposed poses from 240 starts and 48 further moves. DFT took a few steps in 10 trials, and went on to relax 4. The search was for the whole molecule, and didn't look for its reactions, whose products may lie much lower. Starts were put in contact, so a barrier may lie between the gas and a structure here.", "known_errors": "This sort of face wasn't checked against measurements. On others r²SCAN+rVV10 mostly bound small adsorbates too strongly, with mean errors of 23% for atoms, radicals and CO on bare metals, 31% for other molecules there and 41% on bare conducting compounds. Against the RPA on its own structures, on Cu, Ru, Mo and TiN, r²SCAN+rVV10 bound molecules more strongly by 0.42 eV on average (44%, in 38 cases), and atoms and radicals by 0.45 eV (12%, in 17). rev-vdW-DF2 did so by 21% and 13%. In 70 random cases, two searches that were at least as thorough as this one differed by over 0.05 eV in five (by up to 1.2 eV, or about 50%), and in a sixth only one of them found a minimum with the molecule whole. So a lower structure is missed in a few per cent or more. In 25 cases, 1.3 to 2 times the area moved the energy by 0.02 eV on average (1%), and 0.19 at most. On ten metallic faces two more held layers moved CO's and O's energies by 0.06 eV on average (2%), and by 0.13 at most.", "notes": ["The full, ordered layer is an idealised ending."], "adsorption_energy_eV": {"r²SCAN+rVV10": -0.44, "rev-vdW-DF2": -0.38, "vdW-DF2": -0.39, "r²SCAN+rVV10 in VASP": -0.44}, "agreement": "The 3 functionals agree on the sign. They span 0.06 eV, or 14% of r²SCAN+rVV10's value.", "in_r²SCAN+rVV10": {"geometry": {"about": "A bond here is a distance within 0.4 Å of the sum of two covalent radii, or 0.3 Å with H.", "binding": "No atom of it is within bonding distance of the surface, and it has no ordinary hydrogen bond.", "pair_that_comes_nearest_to_a_bond_ang": {"adsorbate I to surface H": 3.02}, "height_of_its_lowest_C_over_the_outermost_N_ang": 3.05, "its_most_changed_bonds_free_and_adsorbed_ang": {"I–C": [[2.167, 2.175]], "C–H": [[1.094, 1.096], [1.089, 1.091], [1.086, 1.088], [1.089, 1.09]], "C–C": [[1.508, 1.508]]}, "largest_move_in_the_slab_but_for_H_ang": {"Ti": 0.02}, "shortest_distance_to_its_periodic_images_ang": 6.65}, "parts_of_the_energy_eV": {"straining_the_slab": 0.03, "straining_the_adsorbate": 0.0, "joining_the_two_in_those_shapes": -0.47}, "rVV10's_term_within_the_whole_eV": -0.29, "bader_charges_e": {"net_on_the_adsorbate's_atoms": 0.0}, "dipole_of_the_free_adsorbate_debye": 2.11, "work_function_clean_and_covered_eV": [2.49, 2.76], "other_relaxed_structures": [{"binding": "No atom of it is within bonding distance of the surface. It accepts 1 hydrogen bond.", "energy_from_the_same_zero_eV": -0.42}], "structure": {"about": "In Å, from the slab's nearest atom, with z along the outward normal.", "cell_ang": [[10.347, 0.0, 0.0], [-5.174, 8.961, 0.0], [0.0, 0.0, 31.0]], "adsorbate": ["C 1.06 1.54 2.31", "C 1.77 0.24 2.04", "I 3.86 0.32 2.66", "H 0.02 1.46 1.97", "H 1.53 2.36 1.76", "H 1.06 1.80 3.37", "H 1.82 -0.01 0.99", "H 1.36 -0.60 2.61"], "nearest_atoms_of_the_slab": ["H 0.00 0.00 0.00", "H 2.83 -1.56 0.00", "H 2.86 1.59 0.00", "H 0.10 3.04 0.01", "N 0.13 0.03 -1.01", "N 2.73 -1.47 -1.00", "N 2.73 1.53 -1.01", "H 5.27 0.02 0.01", "H 2.73 4.51 0.01", "N 0.13 3.02 -1.00", "H -2.49 1.51 0.01", "Ti 1.00 -1.46 -2.06", "Ti 1.00 1.53 -2.05", "Ti 3.58 0.03 -2.08", "H 0.13 -2.99 0.01", "N 2.72 4.51 -1.01", "N -2.45 1.52 -1.01"]}}, "as_the_other_functionals_relaxed_it": {"rev-vdW-DF2": {"lattice_longer_by_percent": 0.1, "distance_from_its_I_to_H_ang": 3.06}, "vdW-DF2": {"lattice_longer_by_percent": 2.5, "distance_from_its_I_to_H_ang": 3.18}}, "orbital_levels_from_the_vacuum_eV": {"about": "An empty level within 1.2 eV of the vacuum is left out.", "r²SCAN+rVV10": {"free_adsorbate": {"highest_filled": -6.31, "lowest_empty": -1.49}}}, "runs_below": "They are those on the slab with its adsorbate, and any that ran out of memory. The references' had like inputs, and are left out with their warnings. The first steps were stopped after six on purpose, which our DFT code can call a failure.", "run_times": ["relaxations with a learned potential, and not DFT (128 atoms): 25 s on one shared H100.", "search for poses with the learned potential PET-MAD-S 1.6.0 and D3 (128 atoms): 784 s on 16 vCPUs (Intel Xeon).", "r²SCAN+rVV10 first steps from several poses in our DFT code, 3 runs (128 atoms): 489 to 3,018 s each on 8 vCPUs (AMD EPYC, Intel Xeon).", "r²SCAN+rVV10 relaxation in our DFT code, 3 runs (128 atoms): 88 to 1,286 s each on 8 vCPUs (AMD EPYC, Intel Xeon).", "run in our DFT code that needed more memory, 2 runs: 398 to 1,812 s each on 8 vCPUs (AMD EPYC, Intel Xeon).", "r²SCAN+rVV10 single point in our DFT code (128 atoms): 613 s on 16 vCPUs (Intel Xeon).", "r²SCAN+rVV10 single point in our DFT code, 3 runs (128 atoms): 772 to 1,090 s each on 8 vCPUs (AMD EPYC, Intel Xeon).", "rev-vdW-DF2 relaxation in our DFT code (128 atoms): 304 s on 8 vCPUs (AMD EPYC).", "rev-vdW-DF2 single point in our DFT code (128 atoms): 136 s on 8 vCPUs (AMD EPYC).", "vdW-DF2 relaxation in our DFT code (128 atoms): 1,994 s on 8 vCPUs (Intel Xeon).", "vdW-DF2 single point in our DFT code (128 atoms): 135 s on 16 vCPUs (Intel Xeon)."]}